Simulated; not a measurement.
{"formula": "CaAl2Ge2", "space_group": "P-3m1", "property": "barrier to an atom's migration", "of": {"atom": "Al", "mechanism": "interstitial", "path": "the easiest"}, "method": {"name": "r²SCAN in a supercell, on paths from nudged elastic bands in the learned potential PET-MAD", "program": "The DFT code, with UPET 0.3.1 and ASE 3.30 for the paths", "known_error": ""}, "notes": ["The barrier is the least energy, above the lowest form of one isolated interstitial, at which the hops that were found join into an endless path. The energy to make the interstitial, its binding to other defects, and zero-point motion are left out.", "The potential's own figures and the hops' lengths come from structures that the learned potential PET-MAD relaxed and DFT didn't. The potential was trained on r²SCAN.", "Fixed settings of the search for hops, unless a run says otherwise: BFGS relaxes the defect's forms to 0.015 eV/Å or for 150 steps, whichever comes first. Each hop is first relaxed halfway along, in up to 5 of the roomiest ways past the atoms in between. Only hops that may bear on a barrier, and a few more, get a band, by one of those ways. Another way gets one only if its middle lies below that band's top, so a lower way can be missed. A band starts with 5 to 9 images between its ends, and has springs of 1 eV/Å² and the improved tangent. FIRE moves it to 0.3 eV/Å or for 25 steps, and then, with its top image climbing and looser limits for the others, to 0.04 eV/Å or for 80 steps. A band that passes a resting place is split there. A top image that hasn't settled is then moved on its own, by BFGS. A hop is given up if its ends relax to other places, if over 0.12 eV/Å is left on its top image, or if an atom jumps over 2.2 Å between images. In a larger cell BFGS relaxes each form and saddle to 0.01 eV/Å or for 110 steps, with a saddle kept from moving along its unstable mode, or along its band if none is found. It counts as lost there if its fastest atom's distance to one of its 4 nearest neighbours changes by over 0.3 Å. Any band still running 120 minutes into the search is stopped, and so is any relaxation at 180 minutes.", "Fixed settings of the denser bands in PET-MAD: up to 12 hops that still have no saddle, and may decide the easiest path or the barrier that was asked for, get such bands from two starts, and keep the lower. Those have 7 to 35 images between their ends, whatever number the run has set, and springs of 5 eV/Å². FIRE moves them whole for up to 250 steps, and only then do their top images climb, by BFGS. They are given up 220 minutes into the search, and in this potential the search's other two limits on time are 180 minutes longer than usual.", "Fixed settings of DFT's correction of a hop: it takes up to 10 quasi-Newton steps, which start from the potential's force constants and move no atom over 0.2 Å. They end once the next is predicted to change the energy by under 0.02 eV, or 0.06 after the last that is allowed, and that change is added. A saddle whose first forces reach 0.15 eV/Å (rms) is also tested by a step off it, if any step is left."], "caution": "Some of these results are doubtful; see the notes after them.", "structure": {"cell": {"a": 4.17, "c": 7.148}, "sites": [["Ca", "1a", 0, 0, 0], ["Al", "2d", "1/3", "2/3", 0.3722], ["Ge", "2d", "1/3", "2/3", 0.7386]], "relaxed_in": "r²SCAN", "starting_structure": "a measured one from the Crystallography Open Database"}, "values": {"barrier_eV": 0.72, "path_crosses_the_crystal": "in the ab plane", "hops_calculated_in_DFT": [{"between": "two like interstitial sites", "atoms_move_by_Å": [2.57, 2.57], "saddle_above_the_lowest_form_eV": 0.72}], "neighbours_of_the_atom_that_moves_farthest": {"at_the_limiting_saddle": "3 Ge at 2.49 to 2.65 Å and 5 Al at 2.66 to 2.93 Å", "nearest_other_atom_there": "Ca at 3.23 Å", "nearest_Ge_there_had_they_not_moved": "2.45 to 2.73 Å", "nearest_Ge_when_it_is_on_its_lattice_site": "4 at 2.53 to 2.62 Å"}, "by_the_learned_potential_alone": {"barrier_without_size_correction_eV": 0.98, "energies_along_the_limiting_hop_without_size_correction_eV": [0.0, 0.37, 0.87, 0.98, 0.86, 0.36, 0.0], "limiting_hop_bows_by_Å": 0.1}}, "ground_state": {"method": "r²SCAN", "program": "dft", "energy_above_hull_meV_per_atom": 0, "magnetic_order": "none"}, "notes_on_the_results": {"notes": ["The supercell has 45 atoms and repeats every 10.2 Å, with the crystal's lattice held. The interstitial is neutral, since the crystal comes out as a metal. If the real one has a gap, its interstitial may be charged, and have another barrier.", "As the potential relaxes it in this supercell, without DFT, the interstitial is at (0.00, 0.00, 0.50), with 6 Al at 2.71 Å and 6 Ge at 2.93 Å.", "The barrier isn't corrected for the strain between the defect and its periodic copies, which is often worth 0.1 eV. The potential's correction, from a cell of 315 atoms (20.4 Å), wasn't applied, since the potential misses r²SCAN's energy for a form or saddle here by over 0.2 eV. The potential's own barrier is about the same in both cells, at 0.98 and 1.01 eV.", "On the potential's interstitial and saddle, r²SCAN found forces of 0.09 eV/Å (rms). Relaxing them in r²SCAN moved atoms by up to 0.04 Å. That took 1 step for the interstitial and 1 step for the saddle.", "Joining hops into one network in all three directions takes 2.57 eV with a size correction, by a calculation that rests partly on structures which only the potential relaxed.", "In the supercell the potential has 0.98 eV for the saddle that limits its own easiest path, and on the same structures, with no atom moved, a second potential, PET-OMat, has 0.80 eV.", "The search follows a limited number of forms and hops, and can miss a lower path. Of 2 candidate hops, 1 was followed to a saddle.", "The remaining notes are on the crystal's structure and ground state.", "The ground state's bands, in r²SCAN, touch or overlap only slightly, and that functional can close a real gap."]}, "run_times": {"this_property": ["The learned potential PET-MAD, relaxations and nudged elastic bands for an interstitial's hops, then single points of the smaller cell in PET-OMat (46 atoms, at least 1 path, minima and saddles relaxed again with 316 atoms): 76 s on 16 vCPUs (AMD EPYC).", "The learned potential PET-MAD, finite-difference Hessian to precondition DFT's steps, 2 runs (46 atoms): 39 to 42 s each on 4 vCPUs (AMD EPYC).", "r²SCAN single point, 2 runs (46 atoms, 4×4×4 k-mesh): 26 to 63 s each on 16 vCPUs (AMD EPYC).", "r²SCAN single point, 2 runs (46 atoms, 4×4×4 k-mesh): 23 to 49 s each on 16 vCPUs (AMD EPYC).", "Together these used 69 vCPU-minutes."]}}